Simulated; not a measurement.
{"formula": "FeIr2", "space_group": "C2/m", "property": "magnetic moments under pressure", "method": {"name": "r²SCAN, from cells of slightly less and more volume with the shape and atoms relaxed, at 0 K", "program": "dft", "known_error": "In our tests of r²SCAN on three strongly magnetic metals, the net moment's fall with pressure was within 12% of the measured one in two of them, but three times too small in YFe₂, and in 29 crystals whose d ln m/d ln V was 1 or more, another meta-GGA found no magnetic order in half, and typically differed by a factor of two in the rest."}, "notes": ["The values leave out spin–orbit coupling.", "The remaining notes are on the crystal's structure and ground state.", "r²SCAN puts the magnetic metals Cr, Fe and Co too low in energy beside many of their compounds, so one that has been made can seem unstable, most of all where that element is among its competing phases.", "r²SCAN can give a metal moments that are too large, or that the real one lacks, and can choose the wrong order."], "values": {"log_moment_slope_with_log_volume": 0.91, "hydrostatic_bulk_modulus_GPa": 279}, "structure": {"cell": {"a": 8.562, "b": 3.795, "c": 5.35, "beta": 110.37}, "sites": [["Fe", "4i", 0.1642, 0, 0.082], ["Ir", "4i", 0.1698, 0, 0.5889], ["Ir", "4i", 0.4946, 0, 0.2444]], "relaxed_in": "r²SCAN", "starting_structure": "a calculated one from the Alexandria database"}, "ground_state": {"method": "r²SCAN", "program": "dft", "energy_above_hull_meV_per_atom": 65, "magnetic_order": "antiferromagnetic"}, "notes_on_the_results": {"notes": ["With 2% less and more volume (steps of 0.02 in ln V), and the shape and atoms relaxed, in the same magnetic order, the pressure changes by +5.85 and −5.32 GPa, which is a bulk modulus of 279 GPa. Each 1% of volume changes a by 0.33%, b by 0.32% and c by 0.33%, and the angles too.", "The integral of the spin density's size, which is 1.19 μB per atom, changes by −1.89% when squeezed and by +1.77% when stretched, so d ln m/d ln V is 0.91.", "The remaining notes are on the crystal's structure and ground state.", "Another structure of this formula, one from Alexandria in space group C2/m too but with its atoms arranged differently, lies 15 meV per atom below the crystal."]}, "run_times": {"this_property": ["r²SCAN relaxation in a fixed cell, 7 runs (12 atoms, 600 k-points, spin-polarised): from 24 s to 60 s (both of those: 4 steps) on 16 vCPUs, summing to 5.5 min."]}}